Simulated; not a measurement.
{"formula": "C5H7N9", "space_group": "Pc", "property": "refractive index and optical absorption", "method": {"name": "r²SCAN+rVV10 by independent particles, moved to HSE06's gap, without excitons, local fields, phonons or spin–orbit coupling", "program": "dft", "known_error": "In our tests on three crystals of molecules or rare-gas atoms the refractive index was 6 to 9% too high, partly because their relaxed cells are denser than the measured ones."}, "notes": ["Local fields, which are strong in a molecule or a molecular ion, would lower the index most along its bonds, and can halve the birefringence.", "The onsets rest on HSE06's gap, which is too narrow in such crystals, and leave out excitons, which lower a real edge and so take back much of that error, or reverse it. In our two tests, that gap lay 0.3 and 0.4 eV above the measured edge of absorption.", "Coordinates of k are in the reciprocal axes of the conventional cell.", "The remaining notes are on the crystal's structure and ground state.", "In a crystal of molecules, the gap in r²SCAN+rVV10 was typically 35 to 45% narrower than by G₀W₀ in our tests."], "structure": {"cell": {"a": 8.734, "b": 7.221, "c": 6.778, "beta": 103.26}, "sites": [["C", "2a", 0, 0.0163, 0], ["C", "2a", 0.0343, 0.3989, 0.6049], ["C", "2a", 0.4715, 0.3255, 0.5479], ["C", "2a", 0.8915, 0.1245, 0.4242], ["C", "2a", 0.9096, 0.3137, 0.4676], ["H", "2a", 0.2868, 0.2494, 0.318], ["H", "2a", 0.309, 0.0571, 0.9597], ["H", "2a", 0.3395, 0.4577, 0.9232], ["H", "2a", 0.4475, 0.0245, 0.8318], ["H", "2a", 0.5208, 0.3983, 0.0907], ["H", "2a", 0.6304, 0.1305, 0.6848], ["H", "2a", 0.672, 0.3615, 0.7626], ["N", "2a", 0.0977, 0.1222, 0.067], ["N", "2a", 0.1403, 0.4588, 0.7215], ["N", "2a", 0.3693, 0.2035, 0.4393], ["N", "2a", 0.4082, 0.015, 0.4557], ["N", "2a", 0.4409, 0.4952, 0.0209], ["N", "2a", 0.5966, 0.2657, 0.6829], ["N", "2a", 0.6946, 0.2705, 0.2459], ["N", "2a", 0.7551, 0.1028, 0.2848], ["N", "2a", 0.7842, 0.4006, 0.3527]], "relaxed_in": "r²SCAN+rVV10", "starting_structure": "a measured one from the Crystallography Open Database"}, "values": {"refractive_index_at_long_wavelengths": 1.73, "electronic_permittivity": 3.01, "refractive_index_at_589_nm": 1.77, "refractive_index_at_589_nm_by_polarisation": {"at 28° from c": 1.47, "along b": 1.85, "at 42° from a": 1.95}, "birefringence_at_long_wavelengths": 0.443, "birefringence_at_589_nm": 0.478, "abbe_number": 29, "onset_of_direct_absorption_at_1_per_μm_eV": 4.96, "onset_above_band_gap_eV": 0.21, "onset_of_direct_absorption_at_10_per_μm_eV": 5.2, "direct_absorption_at_589_nm_per_μm": 0, "efficiency_of_an_ideal_solar_cell_0.5_μm_thick_by_direct_absorption_percent": 0.0}, "ground_state": {"method": "r²SCAN+rVV10", "program": "dft", "energy_above_hull_meV_per_atom": 252, "magnetic_order": "none"}, "notes_on_the_results": {"notes": ["Every transition is moved up by 1.14 eV, which makes the least direct gap 4.77 eV, as in HSE06. The band gap in HSE06 is 4.75 eV, and without phonons nothing is absorbed between the two.", "The transition across r²SCAN+rVV10's least direct gap, at the zone-boundary point k = (0.5, 0, 0), is weak: its Kane energy 2|p|²/m is 0.01 eV, as a mean over polarisations. The first transition at that point whose mean Kane energy is 1 eV or more lies 0.47 eV higher.", "Some polarisation reaches 1 per μm at 4.86 eV, and at 5.24 eV all of them do, a spread of 0.38 eV. The first polarisation lies at 35° from a and the last at 13° from c, 81° apart.", "Up to 12 eV, the mean ε₂, smoothed by 0.1 eV, has peaks of 2.7 at 5.5 eV, 4.4 at 6.5 eV, 4.8 at 7.5 eV and 3.4 at 9.3 eV.", "The remaining notes are on the crystal's structure and ground state.", "Its volume ends 6% smaller than in the measured structure from which it began. The calculation leaves out thermal and zero-point expansion."]}, "run_times": {"this_property": ["HSE06 single point with band energies (42 atoms, 18 k-points, bands at 8 k-points): 25 s on 16 vCPUs (AMD EPYC).", "r²SCAN+rVV10 single point with independent-particle optics (42 atoms, 40 k-points, 174 bands, k·p interpolation between the k-points): 27 s on 16 vCPUs (AMD EPYC).", "r²SCAN+rVV10 single point with independent-particle optics (42 atoms, 40 k-points, 1 k-point for the optics, 64 empty bands): 26 s on 16 vCPUs (AMD EPYC).", "Together these used 21 vCPU-minutes."]}}